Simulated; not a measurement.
{"formula": "LaPd2O4", "space_group": "I4_1/a", "property": "band gap", "method": {"name": "HSE06, without phonons or spin–orbit coupling", "program": "dft"}, "notes": ["HSE06 exaggerates a metal's splitting of the spins, and can make a half-metal of one that really has no such gap, or no moments.", "The calculation keeps the crystal's symmetry, so it could miss a gap that needs orbitals or charges to order, or atoms to pair.", "Spin–orbit coupling, which is left out, can open a gap in a partly filled 4d or 5d shell.", "The remaining notes are on the crystal's structure and ground state.", "Without a U, r²SCAN can turn an insulating oxide or halide with moments into a metal.", "r²SCAN can give a metal moments that are too large, or that the real one lacks, and can choose the wrong order."], "caution": "Some of these results are doubtful; see the notes after them.", "values": {"band_gap_eV": 0.0, "gap_of_one_spin_eV": 3.0, "sizes_of_the_largest_moments_within_atomic_spheres_μB": {"Pd": 0.32}}, "structure": {"origin_choice": 2, "cell": {"a": 5.942, "c": 10.296}, "sites": [["La", "4a", 0, 0.25, 0.125], ["Pd", "8d", 0, 0, 0.5], ["O", "16f", 0.1496, 0.0432, 0.3265]], "relaxed_in": "r²SCAN", "starting_structure": "a calculated one from the Materials Project"}, "ground_state": {"method": "r²SCAN", "program": "dft", "energy_above_hull_meV_per_atom": 0, "band_gap_eV": 0.0, "magnetic_order": "ferromagnetic", "kind_of_order_is_decided_in_this_method": false}, "notes_on_the_results": {"notes": ["The bands touch, cross or nearly do, so any gap is under 0.05 eV.", "The band edges aren't followed once the gap has closed, so how far the bands overlap or have crossed is unknown.", "It is a half-metal in HSE06: the majority spin has a gap of 3.00 eV, with the Fermi level about 0.3 eV above the gap's lower edge.", "HSE06's result is from a start with a U on the d or f orbitals (but none in the result), which ends 7 meV per atom below the usual start, with no atom moved.", "In r²SCAN it isn't a half-metal.", "HSE06's run for the gap ends with other moments than the ground state's: the net moment per formula unit goes from 0.46 to 1.00 μB.", "The remaining notes are on the crystal's structure and ground state.", "The magnetic order is undecided, since the lowest states are too close to rank with confidence."], "on_the_method": {"known_error": "In our tests HSE06 and r²SCAN disagreed on which magnets are half-metals, as on Co₂MnSi and Co₂FeSi, and we have no test of one spin's gap against measurement."}}, "run_times": {"this_property": ["HSE06 single point with band energies, 2 runs (14 atoms, 75 k-points, bands at 9 k-points, spin-polarised): 8.6 to 8.7 min each on 16 vCPUs (AMD EPYC).", "PBEsol+U single point (14 atoms, 16 k-points, spin-polarised): 11 s on 4 vCPUs (Intel Xeon).", "HSE06 single point (14 atoms, 75 k-points, spin-polarised): 96 s on 16 vCPUs (AMD EPYC).", "Together these used 5.0 vCPU-hours."]}}